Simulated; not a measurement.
{"formula": "Au14ZnSn", "space_group": "P4/mmm", "property": "electric field gradients and quadrupole couplings", "method": {"name": "r²SCAN", "program": "dft", "known_error": "In our tests on 74 crystals, 83 quadrupole couplings of various elements lay typically 10% from the measured ones, and within 25% four times in five, though small ones can be far off."}, "notes": ["Spin–orbit coupling is left out, which can move the gradients at and beside Au and Sn. In our tests it moved some heavy elements' by next to nothing, and Bi's in Bi₂Se₃ by over half."], "caution": "Some of these results are doubtful; see the notes after them.", "values": {"sites": null}, "structure": {"cell": {"a": 5.853, "c": 8.243}, "sites": [["Au", "1a", 0, 0, 0], ["Au", "1c", 0.5, 0.5, 0], ["Au", "2e", 0, 0.5, 0.5], ["Au", "2f", 0, 0.5, 0], ["Au", "8r", 0.2455, 0.2455, 0.2522], ["Zn", "1b", 0, 0, 0.5], ["Sn", "1d", 0.5, 0.5, 0.5]], "relaxed_in": "r²SCAN", "starting_structure": "a calculated one from the Alexandria database"}, "ground_state": {"method": "r²SCAN", "program": "dft", "energy_above_hull_meV_per_atom": 35, "magnetic_order": "none"}, "notes_on_the_results": {"notes": ["The gradients are for atoms at rest. Vzz is the tensor's principal value of largest size, in 10²¹ V/m², and η its asymmetry. C_Q is the size of eQVzz/h, for ¹⁹⁷Au, which has spin 3/2 and Q = +547 mb (Stone, IAEA, INDC(NDS)-0833, 2021). A site's number counts its element's sites in the structure's order. None is given as a value, since a gradient at Au didn't settle.", "At Au1, Vzz = −1.09 along c and η = 0, so ¹⁹⁷Au has C_Q = 14.5 MHz and its NQR line at 7.23 MHz.", "At Au2, Vzz = +3.94 along c and η = 0, so ¹⁹⁷Au has C_Q = 52.1 MHz and its NQR line at 26.1 MHz. A coarser mesh of k-points changes it by 16%.", "At Au3, Vzz = −10.8 along c and η = 0.08, so ¹⁹⁷Au has C_Q = 143 MHz and its NQR line at 71.7 MHz.", "The gradient at Au4 didn't settle, since its Vzz of about −1.12 changes by 0.46 on a coarser mesh of k-points.", "At Au5, Vzz = −5.33 at right angles to c and η = 0.38, so ¹⁹⁷Au has C_Q = 70.5 MHz and its NQR line at 36.1 MHz. A coarser mesh of k-points changes it by 6%.", "By Löwdin's projections, Au2's d orbitals hold 9.80 electrons, and dxy + dx²−y² − (dxz + dyz)/2 − dz² is 0.00, with z along the axis of Vzz; Au3's d orbitals hold 9.75 electrons, and dxy + dx²−y² − (dxz + dyz)/2 − dz² is −0.02, with z along the axis of Vzz; Au5's d orbitals hold 9.76 electrons, and dxy + dx²−y² − (dxz + dyz)/2 − dz² is −0.01, with z along the axis of Vzz. These counts move charge from anions to cations, so they compare only between sites with like neighbours, and to about 0.03 electron. A positive imbalance makes Vzz more positive, but uneven p orbitals, which aren't counted, often outweigh it.", "Vzz at other sites: Zn −1.04, Sn +0.87.", "At another element's site that isn't called unsure, a coarser mesh of k-points may change the gradient by up to a quarter, or by 0.04 × 10²¹ V/m² where it is small."]}, "run_times": {"this_property": ["r²SCAN single point with electric field gradients (16 atoms, 640 k-points, 800 eV cutoff): 1.8 min on 16 vCPUs (Intel Xeon).", "r²SCAN single point with electric field gradients (16 atoms, 288 k-points, 800 eV cutoff): 2.0 min on 4 vCPUs (Intel Xeon).", "r²SCAN single point (16 atoms, 768 k-points): 59 s on 16 vCPUs (Intel Xeon).", "Together these used 52 vCPU-minutes."]}}